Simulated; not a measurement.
{"material": "amorphous SiO₂/largely crystalline HfO₂ with an oxide layer of 50% Ba and 50% Tl, at 10.9×10¹⁴ cations/cm²", "family": "thinner and thicker dipole layers between amorphous silica and largely crystalline hafnia", "design": {"dopant": "Tl", "codopant": "Ba", "share": 50, "cations": 12}, "added_cations_1e14_per_cm2": {"Ba": 5.44, "Tl": 5.44}, "method": "Learned potentials made this structure. NEP89 quenched the two films, and PET-MAD relaxed them, and then, with every mass set to 25 u, melted the middle of the stack at 5000 K, held it at 3200 K for 4.5 ps, cooled it to 1400 K in 9 ps and then to 100 K, and relaxed it. r²SCAN at 500 eV (PAW, Γ point, dipole correction) then relaxed it for up to 12 steps, towards 0.12 eV/Å. Atoms tagged 0 stayed where the potentials put them, and those tagged 2 moved as one body. The undoped stacks' and crystalline oxides' values were calculated beforehand in the DFT code, with the same PAW files. A threshold shift is the vacuum step of a blank, which is the same stack with a layer of HfO₂, less this stack's. The blank's layer has as many cations as this one. What HSE06 adds to the blank is taken from a blank with eight. No cell was tested for whether bonds still join the silica to the hafnia.", "check_against_measurements": "At this dose the method failed its check. With La, Al and Y, mean shifts from the blank were 0.37 V off, where predicting no shift gives 0.29, though the three came out in the measured order. From the stack with no layer, which wasn't the check's zero, they were 0.20 V off. The measured values were interpolated or scaled from other doses, and the other elements and quantities are unchecked at this one. No measured shift was compared for Ba. No measured shift was compared for Tl.", "limits": "There is no silicon channel, gate metal or fixed charge, and the layer was put at the interface by hand. The potentials have no explicit long-range electrostatics. PET-MAD's energies favour large dipoles more than r²SCAN's do, so it probably exaggerates differences between layers. The slab's free faces can set its gap. The melt's height is fixed by an assumed volume for each oxide, which the added thickness mostly repeats.", "note": "This is one small glass. Its step scatters from glass to glass by 0.6 to 1.2 V, depending on the layer, so only the mean of many is a prediction. A state's shares are as the DFT code divides it among the atoms, and another division would give other shares.", "zero_of_the_shifts": "The blank only adds HfO₂ to HfO₂, which should shift nothing, yet its vacuum step lies 0.41 ± 0.05 V from that of the stack with no layer, for an unknown cause. So the zero of these shifts is unsure by about that much, and those from the blank were mostly more negative than the measured ones.", "threshold_shift_of_all_cells_V": {"mean": -1.543, "standard_error": 0.081, "cells": 124, "mean_from_the_stack_with_no_layer": -1.138}, "r2SCAN": {"vacuum_step_hafnia_less_silica_eV": -0.324, "slab_gap_eV": 3.53, "highest_filled_state_shares": {"Si": 0.04, "O": 0.66, "Hf": 0.0, "Tl": 0.3, "Ba": 0.0}, "lowest_empty_state_shares": {"Si": 0.03, "O": 0.32, "Hf": 0.01, "Tl": 0.54, "Ba": 0.09}, "threshold_shift_V": -1.3, "largest_force_left_eV_per_angstrom": 0.267, "dopants": {"Ba": {"effective_coordination_number": 5.34, "oxygen_bond_angstrom": 2.688, "share_of_its_oxygens_on_Si": 0.52, "share_of_its_oxygens_on_Hf": 0.52}, "Tl": {"effective_coordination_number": 3.12, "oxygen_bond_angstrom": 2.58, "share_of_its_oxygens_on_Si": 0.67, "share_of_its_oxygens_on_Hf": 0.39}}, "Si_O_Si_bridges": 42, "oxygens_on_one_Si": 12, "O_O_bonds": 0}, "structure_from_the_learned_potentials": {"cell_angstrom": [10.5, 10.5, 31.0], "elements": "Si Si O O O O Si Si O Si Si Si O O Si O O O O O Si Si Si O Si Si O O Si Si O Si O O O O O Si Si O O O O O O O O O O O Si O Si O O O Si O O O Si O O O O O O O O Si Si O O O O O Hf Hf Hf O O O Hf O O O O O Hf O Hf O Hf O O O O Hf O O Hf O Hf Hf Hf O O Hf Hf O Hf O O O O O Hf O O O O O Hf Hf Hf O Hf O Hf O O O O O O Hf O O O O O Hf O Hf O Tl O O Ba Tl Tl Ba O O O Tl Ba O Tl O Ba O Ba Tl Ba", "tags": "111011101000100000101010100111110001000011100110010010100101111001100101112111111212122221212121122212221112112222121112212121122211112222221121111111111111111111111", "positions_angstrom": [[1.257, 0.96, 13.632], [8.103, 1.164, 9.279], [1.885, 5.681, 9.647], [2.651, 1.291, 7.296], [1.923, 9.915, 13.602], [7.642, 7.53, 12.964], [1.852, 8.81, 12.374], [8.625, 1.405, 6.187], [4.479, 5.483, 12.905], [2.862, 2.906, 7.227], [1.826, 6.92, 8.58], [10.411, 3.842, 6.137], [3.197, 3.986, 11.218], [6.499, 3.457, 7.46], [7.624, 4.631, 7.504], [4.256, 3.054, 6.306], [7.015, 5.874, 6.68], [8.949, 10.359, 5.764], [6.593, 9.934, 12.228], [7.37, 8.236, 5.639], [0.5, 1.548, 10.512], [3.783, 0.12, 7.334], [2.244, 4.101, 9.924], [3.461, 9.398, 6.303], [6.758, 8.389, 11.889], [7.291, 8.768, 8.845], [8.755, 1.414, 7.83], [9.398, 5.682, 13.712], [8.387, 6.836, 14.254], [7.29, 3.986, 10.315], [8.6, 7.216, 20.586], [4.707, 4.245, 11.842], [2.096, 7.242, 5.434], [6.136, 8.044, 7.955], [7.091, 1.838, 5.701], [2.729, 7.472, 12.729], [9.135, 4.276, 7.05], [0.604, 6.722, 5.921], [6.324, 7.329, 6.491], [3.176, 3.6, 8.685], [10.389, 1.01, 14.477], [0.821, 1.406, 12.075], [7.116, 2.347, 9.82], [7.843, 4.937, 9.068], [9.776, 2.42, 5.555], [7.386, 8.138, 10.343], [1.574, 8.385, 9.206], [1.421, 3.504, 6.72], [3.222, 7.095, 7.756], [8.245, 4.004, 11.545], [3.409, 7.758, 6.278], [8.639, 8.682, 7.886], [7.589, 5.114, 16.594], [4.869, 7.239, 5.77], [2.867, 9.571, 11.219], [10.0, 7.893, 5.656], [8.78, 8.806, 6.237], [1.403, 0.519, 9.618], [7.026, 10.352, 9.093], [5.742, 4.484, 10.611], [4.3, 7.124, 13.024], [8.907, 4.255, 16.285], [0.951, 3.091, 10.07], [5.224, 0.85, 7.11], [3.758, 9.966, 8.795], [0.411, 8.545, 11.857], [5.257, 7.717, 11.849], [0.204, 5.249, 5.3], [0.657, 6.54, 7.538], [2.351, 9.711, 9.698], [5.748, 2.313, 6.588], [9.419, 1.175, 10.25], [5.812, 9.809, 17.484], [3.779, 2.486, 21.864], [7.966, 2.461, 25.694], [9.057, 9.684, 21.399], [7.313, 5.936, 19.926], [4.842, 4.281, 21.583], [4.915, 7.569, 21.514], [5.926, 1.161, 19.755], [2.406, 1.919, 14.16], [2.717, 5.966, 25.688], [10.194, 7.906, 21.504], [10.408, 2.464, 25.637], [1.112, 9.502, 22.019], [7.968, 5.96, 25.689], [2.71, 9.465, 25.692], [10.362, 7.717, 23.68], [9.113, 7.713, 25.267], [3.32, 8.242, 20.603], [6.526, 9.461, 24.167], [6.354, 2.467, 21.999], [9.114, 0.71, 25.269], [3.625, 4.068, 19.949], [7.639, 4.208, 23.877], [0.935, 0.819, 19.955], [9.249, 7.829, 15.189], [3.86, 0.712, 25.267], [5.112, 0.711, 23.682], [7.641, 0.709, 23.881], [7.555, 2.591, 20.193], [5.113, 7.71, 23.68], [3.86, 7.714, 25.264], [3.863, 4.213, 25.268], [10.293, 0.675, 21.62], [5.865, 9.473, 21.923], [9.037, 2.249, 21.526], [1.277, 5.966, 24.161], [5.063, 0.849, 21.595], [6.109, 4.104, 19.747], [6.526, 5.96, 24.166], [7.64, 7.712, 23.879], [5.112, 4.212, 23.684], [10.364, 0.712, 23.681], [0.583, 8.156, 19.723], [10.409, 5.965, 25.634], [4.669, 3.659, 18.172], [7.64, 6.11, 17.915], [1.059, 2.463, 22.079], [2.39, 7.716, 23.873], [2.392, 0.716, 23.875], [3.522, 0.449, 20.352], [6.526, 2.458, 24.167], [4.431, 0.485, 18.285], [1.274, 9.466, 24.162], [3.131, 2.186, 18.441], [2.393, 2.41, 20.327], [10.404, 9.466, 25.636], [1.277, 2.464, 24.164], [2.715, 2.465, 25.693], [6.364, 5.847, 21.929], [3.771, 5.913, 21.787], [8.645, 4.391, 20.312], [5.826, 7.314, 19.724], [5.151, 9.461, 25.634], [9.114, 4.21, 25.264], [5.157, 2.461, 25.641], [5.159, 5.965, 25.64], [7.962, 9.462, 25.7], [2.391, 4.214, 23.877], [0.921, 3.813, 19.913], [10.271, 4.072, 21.498], [10.363, 4.21, 23.679], [2.041, 9.532, 19.842], [4.632, 7.686, 14.483], [7.232, 1.385, 16.457], [6.248, 4.225, 16.828], [5.146, 2.969, 12.695], [7.712, 9.421, 19.226], [9.825, 6.467, 11.184], [0.414, 6.022, 15.558], [5.045, 0.921, 11.1], [3.683, 5.087, 17.358], [5.012, 1.948, 16.967], [2.931, 9.643, 18.06], [4.591, 10.179, 14.552], [3.927, 3.597, 14.928], [8.349, 1.643, 18.695], [10.159, 9.81, 16.134], [0.522, 5.968, 21.856], [2.166, 6.042, 19.408], [7.258, 6.104, 15.272], [5.181, 7.323, 16.925], [10.449, 2.608, 17.574], [8.895, 3.113, 13.71]]}, "structure_after_r2SCAN": {"cell_angstrom": [10.5, 10.5, 31.0], "elements": "Si Si O O O O Si Si O Si Si Si O O Si O O O O O Si Si Si O Si Si O O Si Si O Si O O O O O Si Si O O O O O O O O O O O Si O Si O O O Si O O O Si O O O O O O O O Si Si O O O O O Hf Hf Hf O O O Hf O O O O O Hf O Hf O Hf O O O O Hf O O Hf O Hf Hf Hf O O Hf Hf O Hf O O O O O Hf O O O O O Hf Hf Hf O Hf O Hf O O O O O O Hf O O O O O Hf O Hf O Tl O O Ba Tl Tl Ba O O O Tl Ba O Tl O Ba O Ba Tl Ba", "tags": "111011101000100000101010100111110001000011100110010010100101111001100101112111111212122221212121122212221112112222121112212121122211112222221121111111111111111111111", "positions_angstrom": [[1.235, 1.028, 13.589], [8.11, 1.169, 9.281], [1.874, 5.674, 9.626], [2.651, 1.291, 7.296], [2.212, 10.172, 13.578], [7.746, 7.422, 12.907], [2.062, 8.933, 12.486], [8.625, 1.405, 6.187], [4.468, 5.419, 12.933], [2.862, 2.906, 7.227], [1.826, 6.92, 8.58], [10.411, 3.842, 6.137], [3.158, 4.014, 11.202], [6.499, 3.457, 7.46], [7.624, 4.631, 7.504], [4.256, 3.054, 6.306], [7.015, 5.874, 6.68], [8.949, 10.359, 5.764], [6.657, 9.816, 12.241], [7.37, 8.236, 5.639], [0.512, 1.537, 10.466], [3.783, 0.12, 7.334], [2.225, 4.1, 9.905], [3.461, 9.398, 6.303], [6.832, 8.279, 11.864], [7.291, 8.768, 8.845], [8.755, 1.414, 7.83], [9.741, 5.987, 13.829], [8.46, 6.882, 14.3], [7.307, 4.008, 10.348], [8.974, 6.923, 20.443], [4.673, 4.215, 11.828], [2.096, 7.242, 5.434], [6.136, 8.044, 7.955], [7.091, 1.838, 5.701], [2.92, 7.61, 12.906], [9.135, 4.276, 7.05], [0.604, 6.722, 5.921], [6.324, 7.329, 6.491], [3.176, 3.6, 8.685], [10.315, 0.778, 14.294], [0.867, 1.437, 12.011], [7.149, 2.364, 9.828], [7.843, 4.937, 9.068], [9.776, 2.42, 5.555], [7.443, 8.104, 10.312], [1.579, 8.37, 9.242], [1.421, 3.504, 6.72], [3.222, 7.095, 7.756], [8.252, 4.028, 11.59], [3.409, 7.758, 6.278], [8.639, 8.682, 7.886], [7.879, 4.948, 16.515], [4.869, 7.239, 5.77], [2.986, 9.558, 11.199], [10.0, 7.893, 5.656], [8.78, 8.806, 6.237], [1.424, 0.488, 9.614], [7.026, 10.352, 9.093], [5.747, 4.479, 10.63], [4.45, 7.066, 13.066], [9.288, 4.231, 16.216], [0.936, 3.081, 10.003], [5.224, 0.85, 7.11], [3.758, 9.966, 8.795], [0.589, 8.666, 12.064], [5.35, 7.582, 11.808], [0.204, 5.249, 5.3], [0.657, 6.54, 7.538], [2.379, 9.692, 9.717], [5.748, 2.313, 6.588], [9.439, 1.143, 10.224], [6.175, 9.543, 17.31], [4.158, 2.174, 21.77], [8.325, 2.156, 25.575], [9.423, 9.392, 21.203], [7.66, 5.66, 19.839], [5.214, 3.97, 21.474], [5.275, 7.287, 21.409], [6.304, 0.862, 19.621], [1.967, 2.313, 14.193], [3.075, 5.66, 25.568], [10.559, 7.615, 21.371], [10.766, 2.158, 25.517], [1.463, 9.207, 21.9], [8.327, 5.654, 25.57], [3.068, 9.159, 25.572], [10.72, 7.411, 23.561], [9.471, 7.408, 25.147], [3.67, 7.944, 20.517], [6.884, 9.155, 24.047], [6.735, 2.162, 21.875], [9.472, 0.405, 25.149], [3.986, 3.745, 19.852], [7.998, 3.902, 23.758], [1.298, 0.512, 19.821], [8.904, 8.014, 15.357], [4.218, 0.407, 25.148], [5.47, 0.406, 23.563], [8.0, 0.403, 23.761], [7.932, 2.305, 20.069], [5.471, 7.405, 23.56], [4.218, 7.408, 25.144], [4.221, 3.908, 25.149], [10.652, 0.368, 21.493], [6.221, 9.17, 21.827], [9.408, 1.95, 21.395], [1.635, 5.66, 24.041], [5.446, 0.544, 21.474], [6.474, 3.817, 19.639], [6.885, 5.654, 24.046], [7.999, 7.407, 23.759], [5.47, 3.906, 23.564], [10.722, 0.407, 23.562], [0.958, 7.858, 19.595], [10.767, 5.66, 25.514], [5.021, 3.368, 18.083], [7.923, 5.956, 17.812], [1.43, 2.156, 21.958], [2.748, 7.411, 23.753], [2.75, 0.41, 23.756], [3.891, 0.146, 20.254], [6.884, 2.153, 24.048], [4.834, 0.215, 18.165], [1.632, 9.16, 24.042], [3.478, 1.877, 18.332], [2.767, 2.088, 20.238], [10.763, 9.16, 25.517], [1.635, 2.159, 24.044], [3.073, 2.159, 25.573], [6.735, 5.556, 21.81], [4.146, 5.605, 21.662], [9.002, 4.111, 20.197], [6.176, 7.046, 19.624], [5.509, 9.155, 25.515], [9.472, 3.904, 25.145], [5.515, 2.155, 25.521], [5.517, 5.659, 25.52], [8.32, 9.156, 25.58], [2.749, 3.909, 23.758], [1.272, 3.486, 19.789], [10.628, 3.763, 21.37], [10.721, 3.905, 23.559], [2.424, 9.238, 19.71], [4.997, 7.575, 14.471], [7.695, 1.395, 16.278], [6.652, 3.929, 16.787], [5.058, 2.873, 12.598], [8.184, 9.094, 18.923], [9.995, 6.665, 11.308], [0.433, 6.233, 15.922], [5.12, 0.844, 11.099], [4.021, 4.774, 17.254], [5.362, 1.697, 16.854], [3.36, 9.314, 17.96], [5.422, 9.98, 14.579], [4.086, 3.262, 14.926], [8.76, 1.386, 18.572], [10.51, 9.676, 15.955], [0.883, 5.666, 21.721], [2.528, 5.737, 19.383], [7.442, 5.846, 15.164], [5.386, 7.114, 16.937], [10.882, 2.358, 17.496], [9.504, 3.383, 13.648]]}, "run_times": ["melt and quench of 2 cells with the learned potential PET-MAD, 64 runs (165 atoms): 3,746 to 5,618 s each on 4 vCPUs (AMD EPYC).", "r²SCAN relaxation, 124 runs (165 atoms): 135 to 843 s each on 16 vCPUs (AMD EPYC, Intel Xeon).", "HSE06 single point, 4 runs (165 atoms): 507 to 550 s each on 16 vCPUs (AMD EPYC)."]}